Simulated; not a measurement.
{"formula": "Ta5Cr4Al", "space_group": "P4/mmm", "property": "orbital make-up of the electronic states", "method": {"name": "r²SCAN, with Löwdin's projections of the states", "program": "our DFT code", "known_error": "In our tests on 61 crystals, our DFT code and VASP agreed within 0.05 eV on a centre and 1 point on a share nine times in ten, but another choice of orbitals often changes a share by 10 to 60% of itself, and typically moves a centre by 0.1 eV, or by 0.3 for an early metal's d and 0.7 for a metal's p."}, "notes": ["Our DFT code projects the states on free atoms' orbitals, made orthogonal by Löwdin's method, and our own script averages over energy, so counts and shares are approximate.", "A shell's centre is the mean energy of the middle 80% of its filled states, over all its element's atoms, and its marks are the means around their 10% and 90% points. Its count includes its share of the bonds, so a formally empty shell has one too.", "Energies are from the Fermi level, and states are counted down to −17 eV. A shell may have gaps between its marks, so its centre is a mean and needn't be a level. Weight in a distant band can pull a mark far out, and the centre too.", "Densities of states are of both spins, and are converged to about 5%, except beside narrow peaks and in dips. Those at the Fermi level are averaged over about 0.1 eV, so beside a steep edge they take in its tail.", "The rest of the states lies in shells that aren't named, such as most elements' outer s, or in no orbital, as between the atoms. Most metals' empty p shells aren't projected on, so their neighbours' counts and shares take in part of that weight.", "These states are calculated without spin–orbit coupling, which would split Ta 5d.", "The remaining notes are on the crystal's structure and ground state.", "r²SCAN puts the magnetic metals Cr, Fe and Co too low in energy beside many of their compounds, so one that has been made can seem unstable, most of all where that element is among its competing phases.", "r²SCAN can give a metal moments that are too large, or that the real one lacks, and can choose the wrong order."], "caution": "The crystal's structure or ground state is in some doubt; see the notes after the results.", "values": {"filled_shells": {"Ta 5d": {"electrons_per_atom": 4.0, "centre_eV": -2.32, "lower_mark_eV": -4.3, "upper_mark_eV": -0.7}, "Cr 3d": {"electrons_per_atom": 5.2, "centre_eV": -1.58, "lower_mark_eV": -3.5, "upper_mark_eV": -0.4}, "Al 3p": {"electrons_per_atom": 2.4, "centre_eV": -3.5, "lower_mark_eV": -7.0, "upper_mark_eV": -0.9}}, "states_at_the_fermi_level_per_eV_per_atom": 0.52, "mean_states_per_eV_per_atom_in_ranges_from_the_fermi_level": {"−1.5 to 0 eV": 1.27, "−0.3 to 0 eV": 0.73, "0 to 0.3 eV": 0.53, "0 to 1.5 eV": 0.55}, "shares_at_the_fermi_level_percent": {"Cr 3d": 52, "Ta 5d": 31, "Al 3p": 2, "the rest": 16}, "states_at_the_fermi_level_per_eV_per_atom_of_its_element": {"Ta 5d": 0.32, "Cr 3d": 0.67, "Al 3p": 0.08}}, "structure": {"cell": {"a": 3.134, "c": 15.422}, "sites": [["Ta", "1a", 0, 0, 0], ["Ta", "2g", 0, 0, 0.199], ["Ta", "2g", 0, 0, 0.3912], ["Cr", "2h", 0.5, 0.5, 0.0993], ["Cr", "2h", 0.5, 0.5, 0.3018], ["Al", "1d", 0.5, 0.5, 0.5]], "relaxed_in": "r²SCAN", "starting_structure": "a guess, made by putting other elements into a known structure and scaling its cell"}, "ground_state": {"method": "r²SCAN", "program": "our DFT code", "energy_above_hull_meV_per_atom": 123, "magnetic_order": "antiferromagnetic", "kind_of_order_is_decided_in_this_method": false}, "notes_on_the_results": {"notes": ["Within 1.5 eV of the Fermi level the density of states, per eV and atom and averaged over about 0.1 eV, is highest (1.61) at −1.20 eV. It stays above half of that from −2.43 to −0.18 eV, which reaches beyond those 1.5 eV. Within 1.5 eV of the Fermi level it is lowest (0.39) at +1.05 eV.", "The remaining notes are on the crystal's structure and ground state.", "The magnetic order is undecided, since the lowest states are too close to rank with confidence."]}, "run_times": {"this_property": ["Our DFT code, r²SCAN single point with density of states (20 atoms, 363 k-points, 1,323-point k-mesh for the density of states, spin-polarised): 2.1 min on 16 vCPUs (AMD EPYC)."]}}